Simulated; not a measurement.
{"formula": "Sn3Se2S2", "space_group": "C2/m", "property": "band gap under pressure", "method": {"name": "r²SCAN+rVV10, from cells of slightly less and more volume with the shape and atoms relaxed, at 0 K", "program": "dft", "known_error": "In our tests of r²SCAN on nine mostly stiff crystals without moments, the gap's dE/d ln V was on average 1.0 eV from the measured one and its dE/dP 7 meV per GPa, though a soft crystal's error per GPa can be many times that."}, "notes": ["Its molecules, chains or layers are only weakly bound to one another, so the modulus, and any slope per GPa, is rough.", "The slopes leave out spin–orbit coupling, which can change them."], "caution": "Some of these results are doubtful; see the notes after them.", "values": {"gap_slope_with_pressure_meV_per_GPa": -37.7, "gap_slope_with_log_volume_eV": 0.78, "least_direct_gap_slope_with_log_volume_eV": -0.01, "hydrostatic_bulk_modulus_GPa": 20.8}, "structure": {"cell": {"a": 12.36, "b": 3.861, "c": 9.126, "beta": 116.39}, "sites": [["Sn", "2a", 0, 0, 0], ["Sn", "4i", 0.206, 0, 0.7266], ["Se", "4i", 0.1508, 0, 0.3156], ["S", "4i", 0.3713, 0, 0.0372]], "relaxed_in": "r²SCAN+rVV10", "starting_structure": "a calculated one from the Alexandria database"}, "ground_state": {"method": "r²SCAN+rVV10", "program": "dft", "energy_above_hull_meV_per_atom": 44, "band_gap_eV": 0.6, "band_gap_with_spin_orbit_eV": 0.59, "magnetic_order": "none"}, "notes_on_the_results": {"notes": ["With 2% less and more volume (steps of 0.02 in ln V), and the shape and atoms relaxed, the pressure changes by +0.45 and −0.38 GPa, which is a bulk modulus of 20.8 GPa. Each 1% of volume changes a by 0.52%, b by 0.08% and c by 0.42%, and the angles too.", "The r²SCAN+rVV10 gap changes by −15 meV when squeezed and by +17 meV when stretched, so dE/d ln V is 0.78 eV and dE/dP is −37.7 meV per GPa.", "The least direct gap changes by +1 meV when squeezed and by 0 meV when stretched, so its dE/d ln V is −0.01 eV and its dE/dP is 0.4 meV per GPa.", "A slope of under 1 eV in the volume is within the method's error, so even its sign is unsure.", "The remaining notes are on the crystal's structure and ground state.", "The crystal's relaxation began in space group P-1 with 7 atoms in the primitive cell, and ended within 0.03 Å of the higher symmetry of space group C2/m.", "At its size, the gap in r²SCAN+rVV10 is typically 20 to 40% too narrow, by our tests, and can be under half the real one."]}, "run_times": {"this_property": ["r²SCAN+rVV10 relaxation in a fixed cell, 11 runs (7 atoms, 240 k-points): from 11 s (1 step) to 40 s (6 steps) on 16 vCPUs (AMD EPYC), summing to 4.4 min.", "r²SCAN+rVV10 single point with band energies, 3 runs (7 atoms, 120 k-points, bands at 83 k-points): 7 to 8 s each on 16 vCPUs (AMD EPYC), summing to 22 s.", "Together these used 76 vCPU-minutes."]}}